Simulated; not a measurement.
{"conductor": "Cu (fcc)", "grain_boundary": "asymmetric 52.2° boundary (3 -4 0)/(2 -11 10) (Σ75)", "guest": "H", "series": ["One H atom in each repeat of the asymmetric 52.2° boundary (3 -4 0)/(2 -11 10) (Σ75) of Cu (fcc)"], "method_of_the_energies": "Plane-wave PAW DFT in our DFT code, at 0 K, without vibrations or spin–orbit coupling. The periodic cell has 251 atoms, and two boundaries about 15 Å apart, which an inversion makes alike. r²SCAN relaxed its atoms (to 0.015 eV/Å, on a coarser mesh, and without the program's test for saddles) and its third vector. The energies are single points on a mesh of 20 k-points in the whole zone, in a single layer along the normal, with a Gaussian smearing of 0.15 eV extrapolated to none, and with the search for lower electronic states on. Those in PBEsol and RPBE are on r²SCAN's structures, scaled evenly to each method's own bulk volume. The plane waves fade out smoothly around 540 eV in r²SCAN, 510 eV in PBEsol and 510 eV in RPBE. The segregation energy is the cost of moving the guest to the boundary from the perfect crystal, so a negative one favours the boundary. In the perfect crystal the guest has the lowest of 3 forms that r²SCAN relaxed, in holes that a learned potential proposed or in an atom's place. That cell is fixed, and has 144 sites and 78 k-points. Any of the host's atoms that are gained or lost count at the bulk's energy. The clean boundary has the same cutoffs and k-points.", "method_of_the_resistance": "Landauer transmission at zero bias between two semi-infinite perfect crystals, from plane-wave PAW DFT in our DFT code, in r²SCAN, PBEsol and LAK (the meta-GGA of Lebeda, Aschebrock and Kümmel), all on one structure. The junction's potential comes from a slab of 379 atoms, with about 15 Å or more of each crystal, k-points that span 38 Å or more, a Gaussian smearing of 0.1 eV and no search for lower electronic states. Each crystal's potential comes from a bulk run of its own. The plane waves fade out smoothly around 540 eV in r²SCAN, 510 eV in PBEsol and 570 eV in LAK. The conductance per area, G, is averaged over the electrons' energies at 300 K, with the atoms at rest, and is summed over 62 inequivalent k-points in r²SCAN, on a fixed mesh of 12×10. With G₁ and G₂ the perfect crystals' ballistic conductances, the specific resistance is 1/G − (1/G₁ + 1/G₂)/2, a formula that takes the arriving electrons' directions to be randomised. 1 fΩ m² is 10⁻¹⁵ Ω m². The junction is one boundary of the periodic cell, cut midway to the next on each side, and not relaxed again. The program's second, refined self-consistent run was left out.", "structure_found_by": "The clean boundary is the lowest that r²SCAN relaxed after a search on learned potentials. The learned potential PET-MAD relaxed one H atom in each of 176 of the boundary's holes, which gave 151 unlike sites that lie within 4 Å of its plane and beside a disturbed atom. This series takes that potential's three lowest, and others spread evenly over its ranks. This one was number 18 from the lowest, and r²SCAN relaxed it, with no annealing. The guests repeat with the cell.", "tests": "For three lone O and C atoms at such boundaries in Ru and Cu, finer meshes at the boundary changed the segregation energy by at most 0.025 eV (2.5%). A finer sum over k-points, with 15 Å of each crystal in place of 11, changed the added resistance by at most 3% of itself. Thicker grains weren't tested with a guest. Without one, grains about 1.7 times as thick changed the resistance by 7% in MoSi2, by 4% in Cu and by under 2% in seven other conductors. On 15 ordered grain boundaries in 11 conductors, 25 Å of each crystal in the slab changed the resistance by at most 0.5%. As a second code, SIESTA with TBtrans repeated 21 of our smaller general boundaries and faults in PBEsol, on the same structures and by the same formula. Of those, 9 had guests, and all were drawn at random. Our DFT code's whole resistance differed from SIESTA's by a median 0.9%, and by at most 19%.", "lab_check": "We found no usable measurement of what a known amount of an impurity adds to a boundary's resistance. On elemental metals' clean boundaries this method missed its lab check, as in earlier studies, since real polycrystals resisted up to several times as much. These energies haven't been compared with measurements.", "geometry": {"chosen": "At random, from the boundaries with unlike planes on the two sides that fit a small periodic cell, are turned by over 15° and lie over 10° from a symmetric one, leaving out those near Σ3 to Σ11. It stands for a general boundary, but isn't a draw from a real film's.", "lower grain": {"plane": "(3 -4 0)", "along_x": "[4 3 1]"}, "upper grain": {"plane": "(2 -11 10)", "along_x": "[5 0 -1]"}, "disorientation_deg": 52.2, "that_smallest_equivalent_rotation's_axis_from_the_boundary's_normal_deg": 90, "sigma": 75, "largest_strain_of_either_grain_in_the_plane_percent": 0.0, "r²SCAN_lattice_constants_A": [3.576, 3.576, 3.576]}, "doubts": ["Some of these results are doubtful; see the notes after them."], "guests_per_nm2": 1.04, "segregation_energy_eV": {"r²SCAN": -0.13, "PBEsol": -0.12, "RPBE": -0.11}, "resistance": {"r²SCAN": {"specific_resistance_fOhm_m2": 0.21, "conductance_per_fOhm_m2": 0.9376, "perfect_crystal's_ballistic_conductance_per_fOhm_m2": 1.17, "percent_of_channels_reflected": 19.7, "percent_that_must_reflect_for_want_of_a_channel_at_the_same_wavevector_of_this_cell": 3.0, "change_in_the_resistance_on_every_other_k_point_percent": 0.6}, "PBEsol": {"specific_resistance_fOhm_m2": 0.207, "conductance_per_fOhm_m2": 0.9414, "perfect_crystal's_ballistic_conductance_per_fOhm_m2": 1.17, "percent_of_channels_reflected": 19.5, "percent_that_must_reflect_for_want_of_a_channel_at_the_same_wavevector_of_this_cell": 3.0, "change_in_the_resistance_on_every_other_k_point_percent": 0.6}, "LAK": {"specific_resistance_fOhm_m2": 0.219, "conductance_per_fOhm_m2": 0.9293, "perfect_crystal's_ballistic_conductance_per_fOhm_m2": 1.17, "percent_of_channels_reflected": 20.3, "percent_that_must_reflect_for_want_of_a_channel_at_the_same_wavevector_of_this_cell": 3.0, "change_in_the_resistance_on_every_other_k_point_percent": 0.0}}, "its_range_across_methods_as_percent_of_their_mean": 5.6, "resistivity_that_one_such_boundary_across_a_line_every_10_nm_would_add_uOhm_cm": {"r²SCAN": 2.1, "PBEsol": 2.07, "LAK": 2.19}, "the_clean_boundary": {"r²SCAN_energy_J_m2": 0.93, "specific_resistance_fOhm_m2": {"r²SCAN": 0.196, "PBEsol": 0.195, "LAK": 0.202}}, "added_resistance": {"fOhm_m2": {"r²SCAN": 0.015, "PBEsol": 0.012, "LAK": 0.017}, "as_percent_of_the_clean": {"r²SCAN": 7.4, "PBEsol": 6.0, "LAK": 8.3}, "agreement": "Every method has the resistance rise.", "fOhm_m2_on_every_other_k_point": {"r²SCAN": 0.013, "PBEsol": 0.01, "LAK": 0.015}}, "the_boundary": {"about": "In r²SCAN, against the perfect crystal with as many atoms. An atom is disturbed if its dozen or so nearest neighbours lie, as a root mean square, over 0.25 Å from their places on either side. Those counts, the distances and the holes are of the host's atoms alone. A guest's neighbours reach to 1.25 times its shortest bond to another element, allowing for the atoms' sizes.", "guests": [{"height_over_the_boundary's_plane_A": -0.4, "neighbours_A": [["Cu", 1.7], ["Cu", 1.73], ["Cu", 1.75], ["Cu", 1.76]], "Voronoi_volume_A3": 8.1, "Bader_charge_e": -0.26}], "the_guest_in_the_bulk": {"sort": "an added atom", "neighbours_A": [["Cu", 1.83], ["Cu", 1.83], ["Cu", 1.83], ["Cu", 1.83], ["Cu", 1.83], ["Cu", 1.83]], "Voronoi_volume_A3": 6.1, "Bader_charge_e": -0.28}, "farthest_that_a_host_atom_moved_A": 0.07, "with_the_guests": {"repeat's_area_A2": 95.9, "excess_volume_A3_per_A2": 0.23, "disturbed_atoms_per_nm2": 38.6, "thickness_of_their_layer_A": 5.9, "change_in_pairs_within_3.05_A_per_nm2": {"Cu–Cu": -10.4}, "shortest_distances_A": {"Cu–Cu": {"here": 2.3, "in_the_bulk": 2.53}}, "roomiest_hole's_distance_to_its_atoms_A": {"here": 2.05, "in_the_bulk": 1.79}}, "clean": {"repeat's_area_A2": 95.9, "excess_volume_A3_per_A2": 0.21, "disturbed_atoms_per_nm2": 38.6, "thickness_of_their_layer_A": 5.9, "change_in_pairs_within_3.05_A_per_nm2": {"Cu–Cu": -10.4}, "shortest_distances_A": {"Cu–Cu": {"here": 2.29, "in_the_bulk": 2.53}}, "roomiest_hole's_distance_to_its_atoms_A": {"here": 2.0, "in_the_bulk": 1.79}}}, "structure": {"repeat_in_the_plane_A": [[9.1162, 0.0, 0.0], [2.1037, 10.5187, 0.0]], "lower_crystal": {"fills_the_heights_below_A": -0.179, "vectors_A": [[0.7012, 3.5062, 0.0], [-8.415, 3.5062, 0.0], [-2.4544, 0.4909, 0.3576]], "atoms_A": [["Cu", 0.0, 0.0, 0.0]]}, "atoms_between_A": [["Cu", 0.696, 3.499, -0.012], ["Cu", 0.0, 0.0, 0.0], ["Cu", 1.408, 7.019, 0.012], ["Cu", 8.061, 7.505, 0.356], ["Cu", 6.654, 0.49, 0.371], ["Cu", 7.363, 3.999, 0.371], ["Cu", 5.609, 7.992, 0.706], ["Cu", 4.202, 0.98, 0.716], ["Cu", 4.909, 4.491, 0.724], ["Cu", 2.45, 4.984, 1.049], ["Cu", 1.747, 1.465, 1.06], ["Cu", 3.152, 8.489, 1.061], ["Cu", 9.805, 8.98, 1.435], ["Cu", 9.117, 5.481, 1.437], ["Cu", 8.396, 1.957, 1.439], ["Cu", 6.661, 5.968, 1.795], ["Cu", 5.952, 2.461, 1.795], ["Cu", 7.347, 9.457, 1.795], ["Cu", 4.203, 6.462, 2.124], ["Cu", 4.894, 9.943, 2.141], ["Cu", 3.502, 2.95, 2.152], ["Cu", 1.031, 3.435, 2.449], ["Cu", 2.429, 10.44, 2.487], ["Cu", 1.749, 6.961, 2.506], ["Cu", 8.408, 7.442, 2.861], ["Cu", 7.716, 3.953, 2.87], ["Cu", 6.975, 0.4, 2.89], ["Cu", 4.532, 0.896, 3.204], ["Cu", 5.941, 7.913, 3.222], ["Cu", 5.268, 4.446, 3.251], ["Cu", 2.793, 4.933, 3.513], ["Cu", 2.087, 1.378, 3.543], ["Cu", 3.481, 8.413, 3.575], ["Cu", 8.715, 1.875, 3.923], ["Cu", 9.483, 5.442, 3.941], ["Cu", 10.137, 8.903, 3.944], ["Cu", 6.295, 2.411, 4.26], ["Cu", 7.66, 9.344, 4.33], ["Cu", 7.033, 5.944, 4.333], ["Cu", 4.529, 6.395, 4.624], ["Cu", 3.872, 2.889, 4.658], ["Cu", 5.214, 9.834, 4.662], ["Cu", 1.367, 3.354, 4.847], ["Cu", 2.742, 10.363, 4.964], ["Cu", 2.099, 6.922, 5.063], ["Cu", 8.084, 3.932, 5.343], ["Cu", 8.767, 7.384, 5.389], ["Cu", 7.255, 0.285, 5.432], ["Cu", 4.835, 0.818, 5.628], ["Cu", 6.212, 7.797, 5.793], ["Cu", 5.706, 4.49, 5.813], ["Cu", 3.088, 4.811, 5.934], ["Cu", 2.446, 1.291, 6.005], ["Cu", 3.788, 8.36, 6.149], ["Cu", 8.976, 1.757, 6.388], ["Cu", 9.851, 5.412, 6.481], ["Cu", 10.399, 8.876, 6.503], ["Cu", 6.605, 2.335, 6.637], ["Cu", 7.912, 9.135, 6.939], ["Cu", 4.59, 6.265, 7.105], ["Cu", 7.588, 6.19, 7.156], ["Cu", 1.623, 3.195, 7.184], ["Cu", 4.307, 3.031, 7.23], ["Cu", 5.478, 9.832, 7.263], ["Cu", 3.048, 10.322, 7.384], ["Cu", 2.295, 7.06, 7.737], ["Cu", 8.233, 3.856, 7.785], ["H", 9.353, 2.543, 7.919], ["Cu", 5.254, 0.724, 7.925], ["Cu", 7.64, 0.222, 8.121], ["Cu", 6.004, 7.726, 8.335], ["Cu", 2.818, 4.79, 8.341], ["Cu", 2.941, 1.498, 8.488], ["Cu", 6.034, 4.888, 8.508], ["Cu", 9.283, 8.035, 8.639], ["Cu", 9.633, 5.58, 8.967], ["Cu", 6.45, 2.525, 8.984], ["Cu", 3.764, 8.691, 9.089], ["Cu", 0.912, 3.106, 9.437], ["Cu", 4.179, 6.28, 9.546], ["Cu", 1.06, 0.595, 9.557], ["Cu", 7.348, 9.32, 9.611], ["Cu", 4.329, 3.591, 9.774], ["Cu", 7.541, 6.605, 9.835], ["Cu", 4.738, 1.197, 10.117], ["Cu", 10.583, 9.595, 10.18], ["Cu", 7.868, 4.161, 10.222], ["Cu", 1.95, 7.165, 10.281], ["Cu", 8.196, 1.649, 10.382], ["Cu", 2.294, 4.713, 10.711], ["Cu", 5.1, 10.195, 10.712], ["Cu", 5.549, 7.783, 10.827], ["Cu", 2.603, 2.17, 10.911], ["Cu", 5.785, 5.205, 11.081], ["Cu", 8.912, 8.171, 11.247], ["Cu", 6.532, 0.186, 11.325], ["Cu", 6.138, 2.736, 11.398], ["Cu", 9.291, 5.717, 11.51], ["Cu", 3.343, 8.738, 11.698], ["Cu", 9.62, 3.228, 11.829], ["Cu", 0.843, 0.715, 11.911], ["Cu", 3.71, 6.273, 11.992], ["Cu", 6.869, 9.292, 12.257], ["Cu", 4.022, 3.759, 12.271], ["Cu", 7.196, 6.752, 12.414], ["Cu", 4.372, 1.257, 12.446], ["Cu", 7.533, 4.28, 12.721], ["Cu", 10.345, 9.732, 12.767], ["Cu", 1.59, 7.269, 12.847], ["Cu", 7.879, 1.758, 12.873], ["Cu", 1.922, 4.788, 13.168], ["Cu", 4.736, 10.282, 13.283], ["Cu", 5.111, 7.806, 13.336], ["Cu", 2.262, 2.286, 13.376], ["Cu", 5.434, 5.304, 13.601], ["Cu", 8.596, 8.299, 13.799], ["Cu", 6.15, 0.291, 13.83], ["Cu", 5.778, 2.808, 13.849], ["Cu", 8.946, 5.814, 14.035], ["Cu", 2.998, 8.819, 14.269], ["Cu", 9.276, 3.315, 14.302], ["Cu", 0.519, 0.807, 14.355], ["Cu", 3.34, 6.332, 14.485], ["Cu", 3.67, 3.836, 14.769], ["Cu", 6.496, 9.348, 14.779], ["Cu", 4.024, 1.341, 14.877], ["Cu", 6.848, 6.841, 14.93]], "upper_crystal": {"fills_the_heights_above_A": 15.072, "vectors_A": [[9.1162, 0.0, 0.0], [2.1037, 10.5187, 0.0], [0.3506, -2.5011, 0.1192]], "atoms_A": [["Cu", 6.838, 6.846, 15.012]]}}, "notes_on_the_results": {"doubts": ["Atoms in the middle between the two boundaries lie up to 0.2 Å from the crystal's sites, so the junction is strained where it meets the perfect crystals, and a longer cell may give other values."]}, "run_times": ["relaxations of the guest in the boundary's holes, on the learned potential PET-MAD (251 atoms): 463 s on 32 vCPUs (Intel Xeon).", "r²SCAN relaxation of the boundary with its guest, in our DFT code (251 atoms): 14 s on one H100.", "r²SCAN single points of the grains' perfect crystals, in our DFT code, 2 runs (1 atoms): 8 to 14 s each on one H200.", "r²SCAN relaxation of the clean boundary, in our DFT code (249 atoms): 11 s on one H200.", "relaxations of the guest in the perfect crystal's holes, on the learned potential PET-MAD (145 atoms): 55 s on 32 vCPUs (Intel Xeon).", "r²SCAN relaxation of the guest in the perfect crystal, in our DFT code, 3 runs (144 to 145 atoms): 13 to 20 s each on one H200.", "r²SCAN single point of the perfect supercell, in our DFT code (144 atoms): 45 s on 16 vCPUs (AMD EPYC).", "r²SCAN single point of the guest in the perfect crystal, in our DFT code (145 atoms): 87 s on one H200.", "r²SCAN single point of the perfect supercell, in our DFT code (144 atoms): 127 s on one H200.", "PBEsol relaxation of the bulk, in our DFT code (1 atoms): 6 s on 16 vCPUs (AMD EPYC).", "PBEsol single point of the guest in the perfect crystal, in our DFT code (145 atoms): 83 s on one H200.", "PBEsol single point of the perfect supercell, in our DFT code (144 atoms): 35 s on one H200.", "RPBE relaxation of the bulk, in our DFT code (1 atoms): 6 s on 16 vCPUs (AMD EPYC).", "RPBE single point of the guest in the perfect crystal, in our DFT code (145 atoms): 66 s on one H200.", "RPBE single point of the perfect supercell, in our DFT code (144 atoms): 41 s on one H200.", "r²SCAN single point of the bicrystal with its guests, in our DFT code (251 atoms): 91 s on one H100.", "PBEsol single point of the bicrystal with its guests, in our DFT code (251 atoms): 42 s on one H100.", "PBEsol single points of the grains' perfect crystals, in our DFT code (1 atoms): 14 s on one H200.", "RPBE single point of the bicrystal with its guests, in our DFT code (251 atoms): 45 s on one H100.", "RPBE single points of the grains' perfect crystals, in our DFT code (1 atoms): 12 s on one H200.", "r²SCAN single point of the bicrystal, in our DFT code (249 atoms): 128 s on one H200.", "PBEsol single point of the bicrystal, in our DFT code (249 atoms): 43 s on one H200.", "RPBE single point of the bicrystal, in our DFT code (249 atoms): 45 s on one H200.", "r²SCAN transmission in our DFT code (379 atoms): 268 s on one H100.", "PBEsol transmission in our DFT code (379 atoms): 241 s on one H100.", "LAK transmission in our DFT code (379 atoms): 304 s on one H100.", "r²SCAN transmission in our DFT code (378 atoms): 236 s on one H200.", "PBEsol transmission in our DFT code (378 atoms): 226 s on one H200.", "LAK transmission in our DFT code (378 atoms): 264 s on one H200.", "r²SCAN relaxation of the boundary with its guests taken out again, in our DFT code (249 atoms): 15 s on one H100."]}